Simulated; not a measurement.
{"material": "amorphous SiO₂/largely crystalline HfO₂ with an oxide layer of 75% Gd and 25% Ra", "family": "dipole layers between amorphous silica and largely crystalline hafnia", "design": {"dopant": "Gd", "codopant": "Ra", "share": 25}, "added_cations_1e14_per_cm2": {"Gd": 5.44, "Ra": 1.81}, "method": "Learned potentials made this structure. NEP89 quenched the two films, and PET-MAD relaxed them, and then, with every mass set to 25 u, melted the middle of the stack at 5000 K, held it at 3200 K for 4.5 ps, cooled it to 1400 K in 9 ps and then to 100 K, and relaxed it. r²SCAN in VASP at 420 eV (PAW, Γ point, dipole correction) then relaxed it for up to 12 steps, towards 0.12 eV/Å. Atoms tagged 0 stayed where the potentials put them, and those tagged 2 moved as one body. A threshold shift is the vacuum step of a blank, which is the same stack with a layer of HfO₂, less this stack's. The learned potential is poor for open 4f shells, so it melted Y in place of Gd, and only the DFT relaxation tells the two apart. There Gd is trivalent, with its 4f electrons held in the core, so their levels are left out of the gap. Our DFT code has no PAW file of Eu, Gd or Yb with 4f in the core, so VASP calculated these cells. The undoped ones are our DFT code's.", "check_against_measurements": "This method missed its check: for six elements, differences between mean shifts were 0.32 V off, where 0.25 was allowed and predicting no change gives 0.44. That supports a large change's direction, and not its size. The other quantities are unchecked. Measured with Gd alone, in other stacks: about −0.35 V from a cap of unknown dose, though +0.11 V without the gate's silicon overlayer (Caraveo-Frescas et al., Applied Physics Letters, 2012). No measured shift was compared for Ra.", "limits": "There is no silicon channel, gate metal or fixed charge, and the layer was put at the interface by hand. The potentials have no explicit long-range electrostatics. PET-MAD's energies favour large dipoles more than r²SCAN's do, so it probably exaggerates differences between layers. The slab's free faces can set its gap. The melt's height is fixed by an assumed volume for each oxide, which the added thickness mostly repeats.", "note": "This is one small glass. Its step scatters from glass to glass by 0.6 to 1.2 V, depending on the layer, so only the mean of many is a prediction. A state's shares are of its weight inside VASP's PAW spheres, and another division would give other shares.", "zero_of_the_shifts": "The blank only adds HfO₂ to HfO₂, which should shift nothing, yet its vacuum step lies 0.26 ± 0.05 V from that of the stack with no layer, for an unknown cause. So the zero of these shifts is unsure by about that much, and those from the blank were mostly more negative than the measured ones.", "threshold_shift_of_all_cells_V": {"mean": -0.665, "standard_error": 0.073, "cells": 128, "mean_from_the_stack_with_no_layer": -0.4}, "r2SCAN": {"vacuum_step_hafnia_less_silica_eV": -1.587, "slab_gap_eV": 3.533, "highest_filled_state_shares": {"O": 0.85, "Si": 0.0, "Hf": 0.03, "Ra": 0.01, "Gd": 0.11}, "lowest_empty_state_shares": {"O": 0.21, "Si": 0.02, "Hf": 0.05, "Ra": 0.03, "Gd": 0.69}, "threshold_shift_V": -0.006, "largest_force_left_eV_per_angstrom": 0.109, "dopants": {"Gd": {"effective_coordination_number": 4.37, "oxygen_bond_angstrom": 2.231, "share_of_its_oxygens_on_Si": 0.24, "share_of_its_oxygens_on_Hf": 0.76}, "Ra": {"effective_coordination_number": 6.48, "oxygen_bond_angstrom": 2.857, "share_of_its_oxygens_on_Si": 0.15, "share_of_its_oxygens_on_Hf": 0.92}}, "Si_O_Si_bridges": 44, "oxygens_on_one_Si": 8, "O_O_bonds": 0}, "structure_from_the_learned_potentials": {"cell_angstrom": [10.5, 10.5, 29.0], "elements": "O O O Si O Si O Si O O O Si Si O Si O Si O O Si O O O Si Si O O O Si Si O Si O Si O Si O Si O Si O O Si O Si O O O O Si O O O O O O O O O O Si O Si O Si O O O O O Si O O O O O Hf O Hf Hf Hf Hf O O O O Hf O O Hf O O Hf O O Hf O O Hf O O O Hf O O O O Hf O Hf Hf O O O Hf O Hf O Hf O Hf O O Hf O O O O O O O O O O Hf Hf O Hf O Hf O O Hf O O O O O Ra Gd O O Gd O Gd Ra O Gd O Gd O Gd O", "tags": "0001011001011100000101101101110001101010100110110100101011000011010100011111211122112121222222122211211121212212221112121112222121121121221221121111111111111111111", "positions_angstrom": [[5.747, 2.725, 7.376], [1.735, 3.892, 5.407], [0.318, 4.396, 7.554], [6.486, 2.839, 8.776], [6.294, 5.914, 7.236], [5.06, 2.804, 11.345], [1.675, 3.762, 9.707], [0.259, 4.372, 5.927], [9.318, 0.576, 5.146], [1.11, 6.867, 12.222], [5.131, 6.697, 5.14], [8.731, 9.221, 12.034], [0.871, 4.987, 8.98], [1.401, 1.483, 11.145], [8.843, 1.992, 5.806], [10.344, 5.91, 5.523], [7.461, 5.685, 8.338], [9.013, 8.357, 5.786], [1.593, 8.544, 7.51], [6.399, 0.193, 10.307], [6.5, 4.325, 5.185], [5.65, 9.395, 9.628], [8.315, 9.178, 13.565], [5.953, 2.95, 5.787], [1.794, 7.821, 8.937], [9.327, 3.666, 16.697], [3.918, 0.04, 8.373], [10.323, 5.638, 10.093], [0.001, 4.241, 15.684], [4.324, 9.0, 8.729], [9.634, 3.344, 5.316], [9.035, 6.769, 5.988], [1.346, 0.962, 8.178], [1.924, 3.028, 11.129], [9.019, 4.677, 12.467], [6.416, 5.857, 5.607], [0.55, 8.116, 9.916], [2.049, 9.017, 6.027], [6.949, 1.339, 9.279], [10.226, 0.905, 8.209], [7.156, 6.278, 9.802], [4.352, 7.884, 7.479], [3.193, 3.701, 6.136], [1.89, 6.218, 8.682], [0.065, 7.014, 11.024], [0.735, 9.336, 5.17], [3.16, 8.351, 9.643], [3.861, 8.923, 14.861], [9.304, 1.963, 7.375], [10.075, 3.531, 12.8], [8.743, 6.346, 7.56], [9.842, 10.011, 7.482], [1.075, 3.835, 12.235], [4.4, 3.028, 5.222], [7.567, 9.965, 11.156], [3.531, 5.275, 6.616], [5.36, 3.284, 9.843], [3.469, 2.926, 11.593], [7.236, 1.981, 5.471], [2.794, 10.474, 6.135], [9.833, 9.723, 5.882], [7.792, 6.409, 5.032], [10.347, 1.022, 11.224], [9.568, 2.096, 12.176], [3.943, 6.858, 6.243], [9.745, 1.049, 9.732], [7.516, 4.09, 8.655], [9.071, 7.613, 11.593], [2.828, 7.73, 5.429], [3.059, 2.506, 7.258], [2.815, 0.906, 7.487], [5.475, 1.129, 11.415], [2.247, 2.847, 20.264], [7.311, 6.761, 15.035], [9.762, 5.667, 15.4], [4.367, 1.953, 14.345], [0.436, 5.567, 23.537], [5.646, 2.79, 20.303], [9.322, 3.895, 18.768], [0.702, 1.294, 19.866], [2.187, 8.231, 22.433], [7.435, 5.568, 23.537], [10.418, 10.236, 19.108], [2.444, 0.337, 19.432], [7.436, 6.82, 21.954], [5.856, 8.065, 20.253], [9.185, 8.231, 22.435], [0.478, 2.452, 18.285], [7.434, 4.096, 22.15], [5.682, 2.98, 22.439], [0.434, 9.346, 22.15], [9.184, 4.42, 23.965], [7.437, 0.315, 23.543], [7.433, 1.569, 21.962], [9.432, 9.437, 16.367], [0.435, 0.314, 23.544], [5.69, 9.668, 23.965], [2.185, 4.418, 23.967], [3.912, 1.567, 19.84], [5.453, 0.306, 19.545], [7.438, 9.349, 22.146], [9.161, 7.962, 20.262], [7.463, 6.557, 19.816], [10.118, 10.049, 11.831], [5.68, 1.612, 23.916], [7.211, 2.686, 18.232], [2.183, 6.86, 23.905], [0.331, 6.714, 19.836], [5.685, 6.863, 23.907], [3.934, 5.567, 23.535], [7.695, 5.06, 16.006], [3.932, 4.094, 22.147], [9.183, 9.666, 23.968], [9.187, 1.61, 23.916], [2.157, 3.768, 18.138], [7.767, 10.439, 18.645], [5.99, 9.219, 18.362], [2.182, 1.608, 23.918], [9.212, 8.96, 18.28], [5.682, 4.422, 23.961], [2.575, 7.689, 13.526], [7.463, 7.79, 18.174], [2.998, 9.238, 12.432], [2.183, 2.977, 22.442], [0.435, 6.819, 21.952], [3.935, 6.82, 21.952], [2.188, 9.665, 23.963], [5.809, 3.887, 12.296], [9.188, 6.861, 23.909], [3.983, 2.624, 18.098], [2.058, 7.697, 20.262], [0.435, 1.567, 21.96], [7.696, 5.142, 18.103], [0.683, 4.941, 18.895], [9.183, 2.98, 22.441], [5.556, 4.137, 18.377], [3.932, 1.568, 21.96], [5.688, 8.231, 22.433], [5.572, 5.053, 16.53], [3.937, 0.315, 23.543], [3.94, 9.347, 22.149], [9.138, 2.443, 20.222], [7.222, 1.479, 19.803], [0.435, 4.094, 22.15], [4.381, 8.04, 17.823], [1.154, 8.1, 14.818], [5.788, 5.446, 19.838], [7.034, 3.648, 14.854], [7.862, 1.056, 15.758], [5.257, 7.485, 15.718], [9.112, 5.373, 20.165], [3.585, 5.1, 18.492], [7.321, 5.595, 11.773], [1.505, 4.172, 16.258], [4.899, 4.001, 14.465], [2.072, 9.39, 16.998], [6.119, 9.584, 16.426], [4.279, 0.03, 13.445], [4.035, 6.276, 14.136], [9.485, 7.842, 14.913], [10.304, 3.277, 14.384], [4.009, 6.856, 19.699], [0.18, 7.584, 18.052]]}, "structure_after_r2SCAN": {"cell_angstrom": [10.5, 10.5, 29.0], "elements": "O O O Si O Si O Si O O O Si Si O Si O Si O O Si O O O Si Si O O O Si Si O Si O Si O Si O Si O Si O O Si O Si O O O O Si O O O O O O O O O O Si O Si O Si O O O O O Si O O O O O Hf O Hf Hf Hf Hf O O O O Hf O O Hf O O Hf O O Hf O O Hf O O O Hf O O O O Hf O Hf Hf O O O Hf O Hf O Hf O Hf O O Hf O O O O O O O O O O Hf Hf O Hf O Hf O O Hf O O O O O Ra Gd O O Gd O Gd Ra O Gd O Gd O Gd O", "tags": "0001011001011100000101101101110001101010100110110100101011000011010100011111211122112121222222122211211121212212221112121112222121121121221221121111111111111111111", "positions_angstrom": [[5.747, 2.725, 7.376], [1.735, 3.892, 5.407], [0.318, 4.396, 7.554], [6.475, 2.854, 8.781], [6.294, 5.914, 7.236], [4.975, 2.751, 11.297], [1.578, 3.738, 9.733], [0.259, 4.372, 5.927], [9.318, 0.576, 5.146], [1.028, 6.781, 12.07], [5.131, 6.697, 5.14], [8.623, 9.205, 12.02], [0.826, 4.98, 8.987], [1.314, 1.452, 11.181], [8.843, 1.992, 5.806], [10.344, 5.91, 5.523], [7.461, 5.685, 8.338], [9.013, 8.357, 5.786], [1.593, 8.544, 7.51], [6.357, 0.2, 10.269], [6.5, 4.325, 5.185], [5.639, 9.382, 9.594], [8.039, 9.088, 13.498], [5.953, 2.95, 5.787], [1.757, 7.818, 8.94], [8.978, 3.404, 16.598], [3.918, 0.04, 8.373], [10.208, 5.63, 10.012], [-0.331, 4.024, 15.634], [4.302, 8.992, 8.726], [9.634, 3.344, 5.316], [9.035, 6.769, 5.988], [1.346, 0.962, 8.178], [1.829, 3.0, 11.154], [8.89, 4.69, 12.437], [6.416, 5.857, 5.607], [0.462, 8.125, 9.853], [2.049, 9.017, 6.027], [6.93, 1.349, 9.258], [10.226, 0.905, 8.209], [7.125, 6.245, 9.82], [4.352, 7.884, 7.479], [3.193, 3.701, 6.136], [1.865, 6.207, 8.722], [-0.054, 7.0, 10.929], [0.735, 9.336, 5.17], [3.126, 8.351, 9.635], [3.449, 8.649, 14.934], [9.304, 1.963, 7.375], [9.916, 3.501, 12.726], [8.743, 6.346, 7.56], [9.842, 10.011, 7.482], [0.953, 3.797, 12.255], [4.4, 3.028, 5.222], [7.541, 9.985, 11.094], [3.531, 5.275, 6.616], [5.312, 3.279, 9.817], [3.389, 2.94, 11.561], [7.236, 1.981, 5.471], [2.794, 10.474, 6.135], [9.833, 9.723, 5.882], [7.792, 6.409, 5.032], [10.262, 0.986, 11.225], [9.407, 2.13, 11.999], [3.943, 6.858, 6.243], [9.722, 0.934, 9.717], [7.516, 4.09, 8.655], [9.009, 7.627, 11.562], [2.828, 7.73, 5.429], [3.059, 2.506, 7.258], [2.815, 0.906, 7.487], [5.414, 1.11, 11.353], [1.863, 2.57, 20.157], [6.937, 6.351, 14.65], [9.428, 5.454, 15.39], [4.051, 1.747, 14.269], [0.028, 5.268, 23.403], [5.241, 2.514, 20.187], [8.945, 3.653, 18.672], [0.31, 1.021, 19.75], [1.779, 7.933, 22.298], [7.027, 5.269, 23.403], [9.997, 9.955, 19.087], [2.043, 0.097, 19.292], [7.029, 6.522, 21.819], [5.503, 7.813, 20.112], [8.778, 7.932, 22.301], [0.095, 2.201, 18.194], [7.026, 3.798, 22.015], [5.275, 2.682, 22.305], [0.027, 9.048, 22.015], [8.776, 4.121, 23.83], [7.029, 0.017, 23.409], [7.026, 1.271, 21.827], [9.15, 9.22, 16.312], [0.028, 0.016, 23.409], [5.282, 9.37, 23.83], [1.778, 4.119, 23.832], [3.524, 1.288, 19.721], [5.057, 0.061, 19.358], [7.03, 9.05, 22.012], [8.74, 7.69, 20.145], [7.078, 6.307, 19.671], [10.011, 10.063, 11.948], [5.272, 1.314, 23.781], [6.816, 2.462, 18.131], [1.776, 6.562, 23.77], [-0.083, 6.445, 19.719], [5.277, 6.564, 23.772], [3.526, 5.269, 23.401], [7.369, 4.799, 15.888], [3.524, 3.796, 22.012], [8.776, 9.368, 23.833], [8.779, 1.312, 23.781], [1.778, 3.5, 18.083], [7.382, 10.199, 18.515], [5.629, 8.99, 18.182], [1.775, 1.309, 23.783], [8.816, 8.716, 18.184], [5.275, 4.123, 23.827], [2.354, 7.563, 13.455], [7.076, 7.542, 18.003], [3.015, 9.102, 12.44], [1.775, 2.679, 22.308], [0.027, 6.521, 21.817], [3.528, 6.522, 21.817], [1.78, 9.367, 23.828], [5.715, 3.799, 12.29], [8.78, 6.562, 23.775], [3.605, 2.373, 18.004], [1.634, 7.437, 20.14], [0.027, 1.269, 21.826], [7.38, 4.924, 17.977], [0.314, 4.674, 18.829], [8.776, 2.681, 22.306], [5.158, 3.868, 18.26], [3.524, 1.27, 21.825], [5.28, 7.933, 22.298], [5.255, 4.825, 16.436], [3.53, 0.016, 23.408], [3.532, 9.049, 22.014], [8.726, 2.19, 20.102], [6.825, 1.23, 19.664], [0.028, 3.796, 22.015], [4.055, 7.797, 17.705], [0.804, 7.907, 14.633], [5.427, 5.175, 19.694], [6.733, 3.326, 14.856], [7.629, 0.874, 15.69], [4.923, 7.179, 15.635], [8.715, 5.11, 20.066], [3.216, 4.831, 18.36], [7.118, 5.632, 11.896], [1.162, 3.949, 16.227], [4.599, 3.791, 14.344], [1.629, 9.068, 16.957], [5.781, 9.351, 16.24], [4.299, -0.268, 13.659], [3.705, 6.084, 14.018], [9.195, 7.644, 14.821], [10.047, 3.116, 14.295], [3.616, 6.62, 19.552], [-0.285, 7.277, 17.945]]}, "run_times": ["melt and quench of 2 cells with the learned potential PET-MAD, 64 runs (163 atoms): 2,218 to 5,334 s each on 4 vCPUs (AMD EPYC, Intel Xeon).", "r²SCAN relaxation in VASP, 128 runs (163 atoms): 1,166 to 4,806 s each on 16 vCPUs (AMD EPYC, Intel Xeon).", "HSE06 single point in VASP, 4 runs (163 atoms): 1,309 to 2,585 s each on 16 vCPUs (AMD EPYC, Intel Xeon)."]}